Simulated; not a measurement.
{"formula": "SrAgP", "space_group": "P6_3/mmc", "property": "refractive index and optical absorption", "method": {"name": "r²SCAN by independent particles, moved to HSE06's gap, without excitons, local fields, phonons or spin–orbit coupling", "program": "dft", "known_error": "In our tests on 54 crystals with direct gaps over 1.2 eV, it missed the refractive index measured below the gap by 3% on average, while Abbe numbers were about a quarter too high, and absorption near the edge was often only half the measured."}, "notes": ["The onsets share the error of HSE06's gap. In our tests on 80 compounds of Cu or Ag, HSE06 missed the measured gap by 0.35 eV on average, and was usually too narrow."], "caution": "Some of these results are doubtful; see the notes after them.", "structure": {"cell": {"a": 4.407, "c": 8.318}, "sites": [["Sr", "2a", 0, 0, 0], ["Ag", "2c", "1/3", "2/3", 0.25], ["P", "2d", "1/3", "2/3", 0.75]], "relaxed_in": "r²SCAN", "starting_structure": "a measured one from the Crystallography Open Database"}, "values": {"refractive_index_at_long_wavelengths": 3.22, "electronic_permittivity": 10.4, "refractive_index_at_589_nm": 3.76, "refractive_index_at_589_nm_by_polarisation": {"across c": 3.94, "along c": 3.38}, "birefringence_at_long_wavelengths": 0.534, "birefringence_at_589_nm": 0.562, "abbe_number": null, "onset_of_direct_absorption_at_1_per_μm_eV": 0.93, "onset_above_band_gap_eV": 0.04, "onset_of_direct_absorption_at_10_per_μm_eV": 2.19, "direct_absorption_at_589_nm_per_μm": 8.5, "efficiency_of_an_ideal_solar_cell_0.5_μm_thick_by_direct_absorption_percent": 27.7}, "ground_state": {"method": "r²SCAN", "program": "dft", "energy_above_hull_meV_per_atom": 0, "magnetic_order": "none"}, "notes_on_the_results": {"notes": ["Every transition is moved up by 0.30 eV, which makes the least direct gap 0.90 eV, as in HSE06. That is also its band gap.", "The transition across r²SCAN's least direct gap, at Γ, is allowed: its Kane energy 2|p|²/m is 6.6 eV, as a mean over polarisations (9.9 across c and 0.00 along c). That is summed over the 2 transitions within about 0.03 eV of the lowest.", "Some polarisation reaches 1 per μm at 0.92 eV, and at 2.63 eV all of them do, a spread of 1.71 eV. By axis, it is first reached at 0.92 eV across c and 2.63 eV along c.", "Up to 8 eV, the mean ε₂, smoothed, has peaks of 22 at 3.0 eV, 8.5 at 4.9 eV and 5.1 at 6.5 eV.", "Light of 589 nm lies above the direct gap, so the index there is the real part of a complex one, which we haven't tested and which can change fast with the wavelength. The mean index rises by 0.6113 from 656 to 486 nm, for an Abbe number of 4.5, which doesn't count, since the crystal absorbs at or near those wavelengths.", "Sunlight (AM1.5G) offers 52.1 mA/cm² above the band gap of 0.90 eV, of which a film 500 nm thick on a mirror, with no reflection at its front, absorbs 49.5. With only the radiative loss of a perfect absorber with that gap, a film's efficiency would be 27.7%.", "The remaining notes are on the crystal's structure and ground state.", "At its size, the gap in r²SCAN is typically 20 to 40% too narrow, by our tests, and can be under half the real one."]}, "run_times": {"this_property": ["HSE06 single point with band energies (6 atoms, 144 k-points, bands at 1 k-point): 35 s on 16 vCPUs (Intel Xeon).", "r²SCAN single point with independent-particle optics, 2 runs (6 atoms, 320 k-points): 9 s (1 k-point for the optics, 20 empty bands) and 3.9 min (37 empty bands) on 4 vCPUs.", "Together these used 26 vCPU-minutes."]}}